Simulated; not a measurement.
{"material": "amorphous SiO₂/largely crystalline HfO₂ with an oxide layer of 75% Ti and 25% Y", "family": "dipole layers between amorphous silica and largely crystalline hafnia", "design": {"dopant": "Ti", "codopant": "Y", "share": 25}, "added_cations_1e14_per_cm2": {"Ti": 5.44, "Y": 1.81}, "method": "Learned potentials made this structure. NEP89 quenched the two films, and PET-MAD relaxed them, and then, with every mass set to 25 u, melted the middle of the stack at 5000 K, held it at 3200 K for 4.5 ps, cooled it to 1400 K in 9 ps and then to 100 K, and relaxed it. r²SCAN at 500 eV (PAW, Γ point, dipole correction) then relaxed it for up to 12 steps, towards 0.12 eV/Å. Atoms tagged 0 stayed where the potentials put them, and those tagged 2 moved as one body. The undoped stacks' and crystalline oxides' values were calculated beforehand in the DFT code, with the same PAW files. A threshold shift is the vacuum step of a blank, which is the same stack with a layer of HfO₂, less this stack's.", "check_against_measurements": "This method missed its check: for six elements, differences between mean shifts were 0.32 V off, where 0.25 was allowed and predicting no change gives 0.44. That supports a large change's direction, and not its size. The other quantities are unchecked. Measured with Ti alone, in other stacks: about +0.25 V for 1 nm of its oxide (Maeng et al., Applied Physics Letters 96, 082905, 2010). Measured with Y alone, in other stacks: −0.14 V for 0.1 nm of its oxide, and −0.22 V for 0.7 nm (Zheng et al., IEEE Transactions on Electron Devices, 2022).", "limits": "There is no silicon channel, gate metal or fixed charge, and the layer was put at the interface by hand. The potentials have no explicit long-range electrostatics. PET-MAD's energies favour large dipoles more than r²SCAN's do, so it probably exaggerates differences between layers. The slab's free faces can set its gap. The melt's height is fixed by an assumed volume for each oxide, which the added thickness mostly repeats.", "note": "This is one small glass. Its step scatters from glass to glass by 0.6 to 1.2 V, depending on the layer, so only the mean of many is a prediction. A state's shares are as the DFT code divides it among the atoms, and another division would give other shares.", "zero_of_the_shifts": "The blank only adds HfO₂ to HfO₂, which should shift nothing, yet its vacuum step lies 0.26 ± 0.05 V from that of the stack with no layer, for an unknown cause. So the zero of these shifts is unsure by about that much, and those from the blank were mostly more negative than the measured ones. This layer's mean shift is negative from the blank and positive from the stack with no layer, so the calculation doesn't show which way it moves a threshold.", "threshold_shift_of_all_cells_V": {"mean": -0.105, "standard_error": 0.063, "cells": 127, "mean_from_the_stack_with_no_layer": 0.158}, "r2SCAN": {"vacuum_step_hafnia_less_silica_eV": -0.952, "slab_gap_eV": 3.055, "highest_filled_state_shares": {"O": 0.93, "Si": 0.0, "Hf": 0.06, "Y": 0.0, "Ti": 0.0}, "lowest_empty_state_shares": {"O": 0.21, "Si": 0.0, "Hf": 0.06, "Y": 0.0, "Ti": 0.72}, "threshold_shift_V": -0.193, "largest_force_left_eV_per_angstrom": 0.067, "dopants": {"Ti": {"effective_coordination_number": 3.89, "oxygen_bond_angstrom": 1.829, "share_of_its_oxygens_on_Si": 0.38, "share_of_its_oxygens_on_Hf": 0.52}, "Y": {"effective_coordination_number": 5.46, "oxygen_bond_angstrom": 2.286, "share_of_its_oxygens_on_Si": 0.18, "share_of_its_oxygens_on_Hf": 0.82}}, "Si_O_Si_bridges": 43, "oxygens_on_one_Si": 11, "O_O_bonds": 0}, "structure_from_the_learned_potentials": {"cell_angstrom": [10.5, 10.5, 29.0], "elements": "O O O O O O O O O Si O O Si Si O Si Si Si O O O O O O O Si O O O O O Si O O O O O O O O O O Si Si Si O Si O O O Si O O O Si Si O O Si Si Si O Si O Si Si O O Si O Si Si O Hf O O Hf Hf Hf O O Hf Hf O O O O Hf O O O O Hf Hf Hf Hf Hf O O O O Hf Hf O O O Hf O Hf O O O Hf Hf O O Hf O O Hf O Hf O O O Hf Hf O O O O O O Hf O O O O O O O O O O Y O O Ti O O Ti O O O Ti O O Ti O O Y O O O Ti O Ti", "tags": "01101110110101000101001000100111001000011100110111111101000100000100111121112212122111121122111111222112222212221121222222121221111122122212111111111111111111111111111", "positions_angstrom": [[2.528, 2.356, 7.795], [4.572, 9.471, 12.402], [8.867, 0.207, 10.608], [9.384, 2.866, 5.522], [2.781, 5.217, 12.586], [0.356, 4.392, 12.058], [10.321, 0.316, 15.337], [5.701, 1.542, 8.18], [4.022, 2.265, 10.329], [1.591, 7.822, 9.952], [9.777, 0.232, 5.791], [1.001, 6.437, 10.501], [1.121, 2.605, 8.569], [0.668, 4.642, 15.952], [4.651, 5.591, 5.252], [5.046, 5.304, 8.406], [5.757, 1.38, 6.567], [9.496, 9.408, 9.823], [10.267, 6.33, 7.607], [8.634, 2.813, 11.547], [6.161, 8.542, 7.909], [0.676, 4.146, 8.412], [6.886, 6.488, 15.191], [8.3, 8.687, 6.24], [2.06, 7.514, 8.393], [2.782, 2.344, 6.176], [2.515, 10.022, 14.425], [6.246, 7.569, 5.467], [6.214, 5.723, 7.374], [8.728, 8.034, 10.219], [0.563, 9.072, 10.102], [10.32, 5.61, 11.149], [2.756, 3.814, 5.488], [6.211, 10.37, 6.093], [6.604, 1.777, 10.432], [10.495, 1.789, 7.727], [9.468, 9.701, 8.246], [2.093, 6.323, 6.083], [4.251, 1.66, 5.954], [2.768, 8.157, 10.994], [1.346, 2.185, 10.094], [4.513, 9.422, 9.703], [6.706, 8.83, 6.413], [8.045, 3.649, 6.108], [3.64, 9.507, 11.081], [2.278, 2.628, 12.456], [3.29, 5.213, 6.071], [6.36, 8.062, 10.768], [6.236, 9.817, 17.346], [4.802, 6.681, 9.243], [2.627, 1.871, 11.052], [5.549, 4.008, 9.249], [2.682, 0.279, 11.254], [4.846, 6.782, 13.19], [1.117, 7.121, 7.121], [7.934, 1.376, 11.261], [1.428, 1.684, 5.527], [7.371, 4.934, 5.28], [9.78, 4.975, 8.374], [1.7, 4.078, 12.909], [6.162, 5.963, 5.769], [6.855, 2.518, 6.132], [9.676, 9.382, 6.675], [8.59, 4.231, 7.548], [10.389, 1.69, 6.096], [5.5, 8.157, 9.358], [3.717, 4.89, 7.601], [0.492, 8.458, 6.43], [6.336, 1.836, 13.546], [9.357, 5.124, 9.921], [5.43, 2.405, 9.527], [7.786, 7.238, 11.317], [3.609, 9.083, 23.748], [8.683, 0.989, 19.614], [1.458, 4.332, 14.527], [5.158, 1.367, 18.697], [1.86, 2.682, 23.318], [1.861, 7.931, 23.315], [1.517, 1.647, 19.6], [7.112, 6.642, 23.684], [7.1, 5.717, 11.28], [3.609, 5.267, 22.217], [5.36, 7.93, 23.316], [8.519, 8.129, 16.038], [9.002, 5.2, 17.955], [0.945, 0.627, 17.807], [6.112, 3.423, 17.346], [0.114, 0.017, 22.217], [0.646, 8.272, 16.933], [9.281, 6.423, 12.088], [0.108, 3.833, 23.741], [5.359, 9.397, 21.928], [1.162, 9.092, 18.787], [6.367, 1.438, 17.004], [5.59, 6.735, 19.463], [0.89, 9.118, 15.111], [8.837, 6.808, 14.31], [6.961, 5.199, 20.073], [0.111, 6.643, 23.684], [3.612, 1.393, 23.69], [1.861, 4.146, 21.926], [6.504, 8.001, 16.498], [4.47, 10.018, 18.458], [8.862, 9.401, 21.924], [1.862, 1.42, 21.736], [8.864, 6.672, 21.73], [8.86, 2.68, 23.311], [0.111, 9.084, 23.742], [8.886, 4.247, 19.602], [7.107, 3.831, 23.737], [5.357, 1.418, 21.73], [7.111, 1.391, 23.681], [9.322, 7.126, 17.624], [2.008, 5.146, 19.208], [5.36, 6.669, 21.732], [8.486, 1.134, 17.486], [5.358, 2.681, 23.311], [8.86, 4.15, 21.923], [8.866, 1.421, 21.728], [0.11, 5.266, 22.216], [1.863, 6.668, 21.732], [7.11, 0.015, 22.215], [7.581, 2.694, 19.628], [3.61, 3.834, 23.743], [2.184, 7.196, 18.816], [7.109, 5.266, 22.216], [3.61, 0.016, 22.221], [0.227, 5.142, 20.093], [6.854, 2.034, 15.085], [2.804, 10.482, 19.64], [2.656, 3.208, 19.208], [4.922, 8.522, 19.604], [1.863, 9.395, 21.924], [8.862, 7.933, 23.312], [10.103, 5.87, 15.713], [3.61, 6.642, 23.688], [0.111, 1.392, 23.687], [5.358, 4.148, 21.921], [4.011, 5.349, 19.874], [7.111, 9.082, 23.741], [10.214, 2.612, 19.385], [9.999, 8.128, 19.158], [4.746, 6.935, 17.373], [7.594, 7.906, 12.866], [5.422, 3.28, 19.589], [0.093, 0.057, 20.096], [4.536, 0.775, 16.192], [10.183, 1.419, 16.699], [6.304, 3.386, 12.987], [5.515, 8.995, 14.795], [5.74, 8.248, 13.083], [4.826, 1.309, 13.531], [4.341, 4.772, 15.054], [8.298, 4.795, 13.878], [2.936, 7.3, 17.056], [2.586, 7.194, 15.232], [0.038, 3.194, 16.353], [4.213, 10.475, 14.622], [7.342, 0.865, 12.709], [10.348, 8.08, 13.915], [6.42, 4.365, 15.346], [7.208, 10.452, 20.148], [7.242, 7.254, 18.23], [1.701, 5.197, 17.156], [7.746, 4.297, 12.242], [3.024, 9.107, 17.299], [3.495, 5.936, 14.107]]}, "structure_after_r2SCAN": {"cell_angstrom": [10.5, 10.5, 29.0], "elements": "O O O O O O O O O Si O O Si Si O Si Si Si O O O O O O O Si O O O O O Si O O O O O O O O O O Si Si Si O Si O O O Si O O O Si Si O O Si Si Si O Si O Si Si O O Si O Si Si O Hf O O Hf Hf Hf O O Hf Hf O O O O Hf O O O O Hf Hf Hf Hf Hf O O O O Hf Hf O O O Hf O Hf O O O Hf Hf O O Hf O O Hf O Hf O O O Hf Hf O O O O O O Hf O O O O O O O O O O Y O O Ti O O Ti O O O Ti O O Ti O O Y O O O Ti O Ti", "tags": "01101110110101000101001000100111001000011100110111111101000100000100111121112212122111121122111111222112222212221121222222121221111122122212111111111111111111111111111", "positions_angstrom": [[2.528, 2.356, 7.795], [4.65, 9.479, 12.357], [8.901, 0.179, 10.593], [9.384, 2.866, 5.522], [2.913, 5.156, 12.458], [0.454, 4.371, 12.019], [10.508, 0.227, 15.193], [5.701, 1.542, 8.18], [4.061, 2.239, 10.321], [1.622, 7.821, 9.952], [9.777, 0.232, 5.791], [1.037, 6.428, 10.475], [1.121, 2.605, 8.569], [0.822, 4.585, 15.874], [4.651, 5.591, 5.252], [5.046, 5.304, 8.406], [5.757, 1.38, 6.567], [9.532, 9.389, 9.814], [10.267, 6.33, 7.607], [8.724, 2.784, 11.51], [6.161, 8.542, 7.909], [0.676, 4.146, 8.412], [7.029, 6.448, 15.083], [8.3, 8.687, 6.24], [2.06, 7.514, 8.393], [2.782, 2.344, 6.176], [2.674, 9.991, 14.358], [6.246, 7.569, 5.467], [6.214, 5.723, 7.374], [8.793, 7.993, 10.18], [0.598, 9.073, 10.096], [10.384, 5.574, 11.121], [2.756, 3.814, 5.488], [6.211, 10.37, 6.093], [6.668, 1.807, 10.4], [10.495, 1.789, 7.727], [9.468, 9.701, 8.246], [2.093, 6.323, 6.083], [4.251, 1.66, 5.954], [2.796, 8.141, 11.002], [1.37, 2.172, 10.084], [4.532, 9.403, 9.691], [6.706, 8.83, 6.413], [8.045, 3.649, 6.108], [3.674, 9.491, 11.073], [2.341, 2.578, 12.434], [3.29, 5.213, 6.071], [6.422, 8.061, 10.731], [6.491, 9.771, 17.232], [4.811, 6.675, 9.252], [2.66, 1.84, 11.022], [5.558, 4.01, 9.239], [2.702, 0.25, 11.212], [4.985, 6.78, 13.077], [1.117, 7.121, 7.121], [7.99, 1.368, 11.224], [1.428, 1.684, 5.527], [7.371, 4.934, 5.28], [9.78, 4.975, 8.374], [1.815, 4.052, 12.843], [6.162, 5.963, 5.769], [6.855, 2.518, 6.132], [9.676, 9.382, 6.675], [8.59, 4.231, 7.548], [10.389, 1.69, 6.096], [5.518, 8.145, 9.352], [3.717, 4.89, 7.601], [0.492, 8.458, 6.43], [6.41, 1.836, 13.497], [9.382, 5.098, 9.922], [5.461, 2.409, 9.522], [7.845, 7.216, 11.276], [3.891, 8.972, 23.624], [8.953, 0.89, 19.492], [1.616, 4.331, 14.447], [5.428, 1.29, 18.625], [2.142, 2.572, 23.193], [2.142, 7.821, 23.191], [1.774, 1.561, 19.469], [7.393, 6.532, 23.56], [7.157, 5.706, 11.24], [3.891, 5.157, 22.093], [5.642, 7.82, 23.192], [8.698, 8.07, 15.932], [9.248, 5.127, 17.876], [1.166, 0.563, 17.667], [6.324, 3.378, 17.27], [0.395, -0.093, 22.092], [0.797, 8.243, 16.83], [9.33, 6.363, 12.054], [0.389, 3.722, 23.617], [5.64, 9.287, 21.804], [1.385, 8.989, 18.667], [6.621, 1.391, 16.941], [5.837, 6.665, 19.377], [1.074, 9.014, 14.999], [8.984, 6.748, 14.236], [7.228, 5.105, 19.955], [0.392, 6.533, 23.56], [3.893, 1.282, 23.566], [2.142, 4.036, 21.802], [6.712, 7.958, 16.406], [4.691, 9.978, 18.302], [9.144, 9.291, 21.8], [2.144, 1.31, 21.612], [9.145, 6.562, 21.606], [9.142, 2.57, 23.186], [0.393, 8.974, 23.617], [9.142, 4.144, 19.503], [7.389, 3.721, 23.613], [5.638, 1.308, 21.606], [7.393, 1.281, 23.557], [9.518, 7.054, 17.536], [2.259, 5.064, 19.093], [5.642, 6.559, 21.608], [8.723, 1.052, 17.372], [5.64, 2.571, 23.187], [9.141, 4.039, 21.798], [9.147, 1.311, 21.604], [0.391, 5.156, 22.091], [2.144, 6.558, 21.608], [7.392, -0.096, 22.091], [7.832, 2.589, 19.501], [3.892, 3.724, 23.619], [2.433, 7.112, 18.67], [7.391, 5.156, 22.091], [3.892, -0.094, 22.097], [0.496, 5.033, 19.977], [6.979, 2.007, 15.015], [3.042, 10.393, 19.482], [2.898, 3.127, 19.077], [5.155, 8.449, 19.421], [2.145, 9.285, 21.8], [9.143, 7.823, 23.188], [10.256, 5.813, 15.637], [3.892, 6.531, 23.563], [0.392, 1.282, 23.563], [5.639, 4.037, 21.797], [4.272, 5.269, 19.756], [7.392, 8.972, 23.617], [10.473, 2.51, 19.311], [10.259, 7.988, 19.084], [4.982, 6.813, 17.237], [7.705, 7.908, 12.806], [5.678, 3.212, 19.492], [0.366, -0.056, 19.969], [4.718, 0.689, 16.199], [10.407, 1.326, 16.554], [6.399, 3.382, 12.94], [5.662, 8.973, 14.729], [5.855, 8.267, 13.011], [4.9, 1.316, 13.526], [4.466, 4.777, 14.956], [8.434, 4.728, 13.834], [3.204, 7.219, 16.927], [2.749, 7.167, 15.105], [0.215, 3.121, 16.239], [4.359, 10.441, 14.607], [7.382, 0.84, 12.655], [10.53, 7.972, 13.808], [6.535, 4.349, 15.295], [7.503, 10.331, 20.027], [7.467, 7.181, 18.122], [1.866, 5.108, 17.063], [7.848, 4.286, 12.193], [3.253, 9.011, 17.142], [3.63, 5.914, 13.965]]}, "run_times": ["melt and quench of 2 cells with the learned potential PET-MAD, 64 runs (167 atoms): 3,027 to 7,310 s each on 4 vCPUs (AMD EPYC, Intel Xeon).", "r²SCAN relaxation, 128 runs (167 atoms): 113 to 884 s each on 16 vCPUs (AMD EPYC, Intel Xeon).", "HSE06 single point, 4 runs (167 atoms): 478 to 940 s each on 16 vCPUs (AMD EPYC, Intel Xeon)."]}